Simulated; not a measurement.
{"formula": "Ag3CuS2", "space_group": "I4_1/amd", "property": "band gap", "method": {"name": "HSE06, without phonons or spin–orbit coupling, but for the values that name the coupling", "program": "dft", "known_error": "In our tests on 80 compounds of Cu or Ag, HSE06 missed the measured gap by 0.35 eV on average, and was usually too narrow."}, "notes": ["The remaining notes are on the crystal's structure and ground state.", "A real form can lie above another if it is made at high pressure or temperature. DFT can also misrank two forms, as r²SCAN puts rutile above anatase, and hcp Co above bcc."], "caution": "The crystal's structure or ground state is in some doubt; see the notes after the results.", "values": {"band_gap_eV": 0.96, "gap_type": "direct", "valence_top_at": "Γ", "conduction_bottom_at": "Γ", "least_direct_gap_eV": 0.96, "band_gap_with_spin_orbit_eV": 0.95}, "measured": ["The measured optical gap is 1.05 eV, at room temperature, by diffuse reflectance, on a powder, taken here to be of the form with space group I4_1/amd (Savory et al., Journal of Materials Chemistry A, 2016).", "A measured optical gap includes the effect of vibrations, which usually narrow it, by as much as 1 eV in the widest gaps. The exciton's binding lowers it too, and only some calculations include that. It can lie above a calculated one where the gap is indirect or forbidden, or where it is read from a Tauc plot, which depends on the kind of transition that is assumed.", "Measured: band gap 1.05 eV (tetragonal, 298 K, direct, approximate value).", "Measured: band gap 1.05 eV (room-temperature tetragonal, powder, 300 K, diffuse reflectance).", "Measured: optical gap 1.05 eV (jalpaite, I41/amd, optical reflectance)."], "structure": {"origin_choice": 2, "cell": {"a": 8.537, "c": 12.064}, "sites": [["Ag", "8c", 0, 0, 0], ["Ag", "16g", 0.3153, 0.5653, 0.875], ["Cu", "8e", 0, 0.25, 0.2245], ["S", "16h", 0, -0.0023, 0.2131]], "relaxed_in": "r²SCAN", "starting_structure": "a measured one from the Crystallography Open Database"}, "ground_state": {"method": "r²SCAN", "program": "dft", "energy_above_hull_meV_per_atom": 31, "band_gap_eV": 0.47, "magnetic_order": "none"}, "notes_on_the_results": {"notes": ["The gap with spin–orbit coupling is HSE06's, less the 0.01 eV that the coupling takes from the gap in r²SCAN on this structure.", "The remaining notes are on the crystal's structure and ground state.", "Another structure of this formula, one from the Materials Project in space group I4_1/a, lies 19 meV per atom below the crystal."]}, "run_times": {"this_property": ["HSE06 single point with band energies (24 atoms, 75 k-points, bands at 4 k-points): 74 s on 32 vCPUs (AMD EPYC).", "HSE06 single point (24 atoms, 75 k-points): 3.9 min on 16 vCPUs (AMD EPYC).", "r²SCAN+SOC single point with band energies (24 atoms, 75 k-points, with a search for the band edges over many further k-points): 51 s on 16 vCPUs (AMD EPYC).", "Together these used 1.9 vCPU-hours.", "Of these, the runs added for a study of the band edges with spin–orbit coupling (methods run: r²SCAN+SOC) used 14 vCPU-minutes.", "A calculation may also rest on runs that weren't added for it."]}}